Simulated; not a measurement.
{"material": "amorphous Sc₁O₁.₂₉N₀.₁₄ on 4H-SiC", "family": "amorphous insulators on GaN and silicon carbide", "design": {"channel": "4H-SiC", "host": "Sc", "guest": null, "share": 0.4, "nitrogen": 0.1}, "what": "one periodic stack of amorphous Sc₁O₁.₂₉N₀.₁₄ and 4H-SiC(0001), with two interfaces", "formula": "Sc41C120H24N7O63Si120", "method": "Quenched from the melt with the learned potential PET-MAD, and partly relaxed in r²SCAN with the channel's inner planes held. The barriers use this stack's line-up, HSE06 edges for the channel, and dielectric-dependent PBE0 edges for the vibrating glass. The channel is two mirrored halves, whose backs are capped with hydrogen and face each other across a gap.", "check_against_measurements": {"summary": "Barriers for holes were compared with 18 photoemission values from three groups, mostly of simple oxides on GaN. A change of insulator within one group's values was 0.63 eV off, against 1.03 eV for predicting no change, but among the metal oxides alone it was hardly better than predicting no change. Barriers for electrons failed the same check (1.6 eV off, no better than no change), and oxynitrides, the interface's own dipole and the other properties are unchecked.", "properties": {"barrier for holes": {"bar": "missed, with an error in a change of 0.63 eV, where 0.5 was allowed and predicting no change gives 1.03", "least_change_taken_as_resolved": "0.65 eV"}}, "failed": {"barrier for electrons": "an error in a change of 1.63 eV, against a bar of 0.50 and 1.60 for predicting no change"}}, "known_limit": "Against 12 measured cases on GaN and SiC, ten of this method's conduction edges were within about 0.8 eV, as often high as low. MgO's was about 3 eV too low, and that of an oxide of Al and Ti 1.5 eV too high. So a change in the barrier for electrons between insulators was no better than predicting none.", "caveats": ["By our own rule, a cell is partly crystallised if its cations' strongest Bragg peak is over half a perfect crystal's. Glassy ones have 0.15 to 0.4 of it, and some lie between.", "The hybrid's gaps of these glasses can miss those of real films by about 2 eV either way. Silica's is 9.9 eV against a measured 8.9 (Afanas'ev and Stesmans, 2000), and MgO's barriers on GaN are 2.3 eV for holes and 0.1 for electrons, against a measured 1.2 and 2.8 (Supardan and colleagues, 2019)."], "quench_ps": 13.8, "partly_crystallised": false, "strongest_bragg_peak_of_the_cations": 0.387, "barriers_ev": {"electrons": 0.363, "holes": 1.555}, "r2scan_gap_at_one_k_point_ev": 2.491, "largest_force_left_ev_angstrom": 0.108, "structure_from_learned_potential": {"lattice_angstrom": [[9.228, 5.328, 0.0], [-9.228, 5.328, 0.0], [0.0, 0.0, 43.682]], "sites_fractional": [["Si", 0.0022, 0.5049, 0.6275], ["Si", 0.1687, 0.8372, 0.6268], ["Si", 0.0072, 0.0089, 0.628], ["Si", 0.1709, 0.3368, 0.6298], ["Si", 0.3346, 0.6707, 0.6287], ["Si", 0.3367, 0.1707, 0.6271], ["Si", 0.5015, 0.5066, 0.6272], ["Si", 0.6697, 0.8409, 0.6273], ["Si", 0.5017, 0.0039, 0.6272], ["Si", 0.6685, 0.3408, 0.6276], ["Si", 0.8356, 0.6743, 0.6275], ["Si", 0.8345, 0.1747, 0.6283], ["C", 0.1679, 0.6699, 0.613], ["C", 0.3354, 0.0028, 0.6128], ["C", 0.1701, 0.1716, 0.6128], ["C", 0.3346, 0.5041, 0.6135], ["C", 0.5023, 0.8373, 0.6131], ["C", 0.5027, 0.3395, 0.6132], ["C", 0.6694, 0.6734, 0.6131], ["C", 0.8374, 0.0073, 0.6142], ["C", 0.6677, 0.1725, 0.6134], ["C", 0.836, 0.5066, 0.6134], ["C", 0.0021, 0.8392, 0.6133], ["C", 0.0026, 0.3378, 0.6141], ["Si", 0.1668, 0.6668, 0.5699], ["Si", 0.3336, 0.0002, 0.5697], ["Si", 0.167, 0.1675, 0.57], ["Si", 0.3332, 0.5004, 0.5703], ["Si", 0.5002, 0.8336, 0.5699], ["Si", 0.5002, 0.3344, 0.5699], ["Si", 0.667, 0.6679, 0.5697], ["Si", 0.8342, 0.0016, 0.5702], ["Si", 0.6667, 0.1677, 0.5699], ["Si", 0.8339, 0.5011, 0.5699], ["Si", 0.0003, 0.8343, 0.5698], ["Si", 0.0006, 0.3341, 0.5704], ["C", 0.1667, 0.5, 0.5554], ["C", 0.3333, 0.8333, 0.5554], ["C", 0.1667, 1.0, 0.5554], ["C", 0.3333, 0.3333, 0.5554], ["C", 0.5, 0.6667, 0.5554], ["C", 0.5, 0.1667, 0.5554], ["C", 0.6667, 0.5, 0.5554], ["C", 0.8333, 0.8333, 0.5554], ["C", 0.6667, 1.0, 0.5554], ["C", 0.8333, 0.3333, 0.5554], ["C", 0.0, 0.6667, 0.5554], ["C", 0.0, 0.1667, 0.5554], ["Si", 0.1667, 0.5, 0.5121], ["Si", 0.3333, 0.8333, 0.5121], ["Si", 0.1667, 1.0, 0.5121], ["Si", 0.3333, 0.3333, 0.5121], ["Si", 0.5, 0.6667, 0.5121], ["Si", 0.5, 0.1667, 0.5121], ["Si", 0.6667, 0.5, 0.5121], ["Si", 0.8333, 0.8333, 0.5121], ["Si", 0.6667, 1.0, 0.5121], ["Si", 0.8333, 0.3333, 0.5121], ["Si", 0.0, 0.6667, 0.5121], ["Si", 0.0, 0.1667, 0.5121], ["C", 0.1667, 0.6667, 0.4976], ["C", 0.3333, 0.0, 0.4976], ["C", 0.1667, 0.1667, 0.4976], ["C", 0.3333, 0.5, 0.4976], ["C", 0.5, 0.8333, 0.4976], ["C", 0.5, 0.3333, 0.4976], ["C", 0.6667, 0.6667, 0.4976], ["C", 0.8333, 0.0, 0.4976], ["C", 0.6667, 0.1667, 0.4976], ["C", 0.8333, 0.5, 0.4976], ["C", 0.0, 0.8333, 0.4976], ["C", 0.0, 0.3333, 0.4976], ["Si", 0.1667, 0.6667, 0.4544], ["Si", 0.3333, 0.0, 0.4544], ["Si", 0.1667, 0.1667, 0.4544], ["Si", 0.3333, 0.5, 0.4544], ["Si", 0.5, 0.8333, 0.4544], ["Si", 0.5, 0.3333, 0.4544], ["Si", 0.6667, 0.6667, 0.4544], ["Si", 0.8333, 0.0, 0.4544], ["Si", 0.6667, 0.1667, 0.4544], ["Si", 0.8333, 0.5, 0.4544], ["Si", 0.0, 0.8333, 0.4544], ["Si", 0.0, 0.3333, 0.4544], ["C", 1.0, 0.5, 0.4401], ["C", 0.1667, 0.8333, 0.4401], ["C", 0.0, 0.0, 0.4401], ["C", 0.1667, 0.3333, 0.4401], ["C", 0.3333, 0.6667, 0.4401], ["C", 0.3333, 0.1667, 0.4401], ["C", 0.5, 0.5, 0.4401], ["C", 0.6667, 0.8333, 0.4401], ["C", 0.5, 1.0, 0.4401], ["C", 0.6667, 0.3333, 0.4401], ["C", 0.8333, 0.6667, 0.4401], ["C", 0.8333, 0.1667, 0.4401], ["Si", 1.0, 0.5, 0.3968], ["Si", 0.1667, 0.8333, 0.3968], ["Si", 0.0, 0.0, 0.3968], ["Si", 0.1667, 0.3333, 0.3968], ["Si", 0.3333, 0.6667, 0.3968], ["Si", 0.3333, 0.1667, 0.3968], ["Si", 0.5, 0.5, 0.3968], ["Si", 0.6667, 0.8333, 0.3968], ["Si", 0.5, 1.0, 0.3968], ["Si", 0.6667, 0.3333, 0.3968], ["Si", 0.8333, 0.6667, 0.3968], ["Si", 0.8333, 0.1667, 0.3968], ["C", 0.1667, 0.6667, 0.3824], ["C", 0.3333, 0.0, 0.3824], ["C", 0.1667, 0.1667, 0.3824], ["C", 0.3333, 0.5, 0.3824], ["C", 0.5, 0.8333, 0.3824], ["C", 0.5, 0.3333, 0.3824], ["C", 0.6667, 0.6667, 0.3824], ["C", 0.8333, 0.0, 0.3824], ["C", 0.6667, 0.1667, 0.3824], ["C", 0.8333, 0.5, 0.3824], ["C", 0.0, 0.8333, 0.3824], ["C", 0.0, 0.3333, 0.3824], ["H", 0.1667, 0.6667, 0.3579], ["H", 0.3333, 0.0, 0.3579], ["H", 0.1667, 0.1667, 0.3579], ["H", 0.3333, 0.5, 0.3579], ["H", 0.5, 0.8333, 0.3579], ["H", 0.5, 0.3333, 0.3579], ["H", 0.6667, 0.6667, 0.3579], ["H", 0.8333, 0.0, 0.3579], ["H", 0.6667, 0.1667, 0.3579], ["H", 0.8333, 0.5, 0.3579], ["H", 0.0, 0.8333, 0.3579], ["H", 0.0, 0.3333, 0.3579], ["Si", 0.9991, 0.5014, 0.0017], ["Si", 0.1639, 0.8341, 0.001], ["Si", 0.9973, 1.0, 0.0015], ["Si", 0.1697, 0.3378, 0.0013], ["Si", 0.3338, 0.6722, 0.0001], ["Si", 0.326, 0.165, 0.9977], ["Si", 0.4977, 0.5023, 0.9991], ["Si", 0.6657, 0.834, 0.9987], ["Si", 0.5008, 0.0009, 0.0011], ["Si", 0.6651, 0.3328, 0.9979], ["Si", 0.8326, 0.6648, 0.9997], ["Si", 0.8335, 0.1696, 0.9993], ["C", 0.1662, 0.6687, 0.0149], ["C", 0.3322, 0.0021, 0.0137], ["C", 0.1652, 0.1679, 0.0147], ["C", 0.335, 0.505, 0.0146], ["C", 0.5012, 0.8351, 0.0148], ["C", 0.4968, 0.3327, 0.012], ["C", 0.666, 0.6671, 0.0134], ["C", 0.8305, 0.0016, 0.0139], ["C", 0.6673, 0.1694, 0.0139], ["C", 0.83, 0.4979, 0.0145], ["C", 0.9974, 0.8325, 0.0149], ["C", 1.0, 0.334, 0.0145], ["Si", 0.1668, 0.6671, 0.0579], ["Si", 0.3331, 0.0008, 0.0574], ["Si", 0.1669, 0.1669, 0.0578], ["Si", 0.3342, 0.5012, 0.0577], ["Si", 0.5005, 0.8336, 0.0577], ["Si", 0.4994, 0.333, 0.0566], ["Si", 0.6664, 0.6667, 0.0572], ["Si", 0.8323, 0.0002, 0.0575], ["Si", 0.6672, 0.1676, 0.0574], ["Si", 0.8321, 0.4993, 0.0576], ["Si", 0.9993, 0.8327, 0.0579], ["Si", 0.9997, 0.333, 0.0578], ["C", 0.1667, 0.5, 0.0719], ["C", 0.3333, 0.8333, 0.0719], ["C", 0.1667, 1.0, 0.0719], ["C", 0.3333, 0.3333, 0.0719], ["C", 0.5, 0.6667, 0.0719], ["C", 0.5, 0.1667, 0.0719], ["C", 0.6667, 0.5, 0.0719], ["C", 0.8333, 0.8333, 0.0719], ["C", 0.6667, 1.0, 0.0719], ["C", 0.8333, 0.3333, 0.0719], ["C", 0.0, 0.6667, 0.0719], ["C", 0.0, 0.1667, 0.0719], ["Si", 0.1667, 0.5, 0.1153], ["Si", 0.3333, 0.8333, 0.1153], ["Si", 0.1667, 1.0, 0.1153], ["Si", 0.3333, 0.3333, 0.1153], ["Si", 0.5, 0.6667, 0.1153], ["Si", 0.5, 0.1667, 0.1153], ["Si", 0.6667, 0.5, 0.1153], ["Si", 0.8333, 0.8333, 0.1153], ["Si", 0.6667, 1.0, 0.1153], ["Si", 0.8333, 0.3333, 0.1153], ["Si", 0.0, 0.6667, 0.1153], ["Si", 0.0, 0.1667, 0.1153], ["C", 0.1667, 0.6667, 0.1297], ["C", 0.3333, 0.0, 0.1297], ["C", 0.1667, 0.1667, 0.1297], ["C", 0.3333, 0.5, 0.1297], ["C", 0.5, 0.8333, 0.1297], ["C", 0.5, 0.3333, 0.1297], ["C", 0.6667, 0.6667, 0.1297], ["C", 0.8333, 0.0, 0.1297], ["C", 0.6667, 0.1667, 0.1297], ["C", 0.8333, 0.5, 0.1297], ["C", 0.0, 0.8333, 0.1297], ["C", 0.0, 0.3333, 0.1297], ["Si", 0.1667, 0.6667, 0.1729], ["Si", 0.3333, 0.0, 0.1729], ["Si", 0.1667, 0.1667, 0.1729], ["Si", 0.3333, 0.5, 0.1729], ["Si", 0.5, 0.8333, 0.1729], ["Si", 0.5, 0.3333, 0.1729], ["Si", 0.6667, 0.6667, 0.1729], ["Si", 0.8333, 0.0, 0.1729], ["Si", 0.6667, 0.1667, 0.1729], ["Si", 0.8333, 0.5, 0.1729], ["Si", 0.0, 0.8333, 0.1729], ["Si", 0.0, 0.3333, 0.1729], ["C", 1.0, 0.5, 0.1872], ["C", 0.1667, 0.8333, 0.1872], ["C", 0.0, 0.0, 0.1872], ["C", 0.1667, 0.3333, 0.1872], ["C", 0.3333, 0.6667, 0.1872], ["C", 0.3333, 0.1667, 0.1872], ["C", 0.5, 0.5, 0.1872], ["C", 0.6667, 0.8333, 0.1872], ["C", 0.5, 1.0, 0.1872], ["C", 0.6667, 0.3333, 0.1872], ["C", 0.8333, 0.6667, 0.1872], ["C", 0.8333, 0.1667, 0.1872], ["Si", 1.0, 0.5, 0.2306], ["Si", 0.1667, 0.8333, 0.2306], ["Si", 0.0, 0.0, 0.2306], ["Si", 0.1667, 0.3333, 0.2306], ["Si", 0.3333, 0.6667, 0.2306], ["Si", 0.3333, 0.1667, 0.2306], ["Si", 0.5, 0.5, 0.2306], ["Si", 0.6667, 0.8333, 0.2306], ["Si", 0.5, 1.0, 0.2306], ["Si", 0.6667, 0.3333, 0.2306], ["Si", 0.8333, 0.6667, 0.2306], ["Si", 0.8333, 0.1667, 0.2306], ["C", 0.1667, 0.6667, 0.245], ["C", 0.3333, 0.0, 0.245], ["C", 0.1667, 0.1667, 0.245], ["C", 0.3333, 0.5, 0.245], ["C", 0.5, 0.8333, 0.245], ["C", 0.5, 0.3333, 0.245], ["C", 0.6667, 0.6667, 0.245], ["C", 0.8333, 0.0, 0.245], ["C", 0.6667, 0.1667, 0.245], ["C", 0.8333, 0.5, 0.245], ["C", 0.0, 0.8333, 0.245], ["C", 0.0, 0.3333, 0.245], ["H", 0.1667, 0.6667, 0.2695], ["H", 0.3333, 0.0, 0.2695], ["H", 0.1667, 0.1667, 0.2695], ["H", 0.3333, 0.5, 0.2695], ["H", 0.5, 0.8333, 0.2695], ["H", 0.5, 0.3333, 0.2695], ["H", 0.6667, 0.6667, 0.2695], ["H", 0.8333, 0.0, 0.2695], ["H", 0.6667, 0.1667, 0.2695], ["H", 0.8333, 0.5, 0.2695], ["H", 0.0, 0.8333, 0.2695], ["H", 0.0, 0.3333, 0.2695], ["O", 0.0355, 0.3731, 0.7805], ["Sc", 0.6402, 0.1435, 0.9316], ["O", 0.9259, 0.8771, 0.9081], ["O", 0.8365, 0.6833, 0.6658], ["Sc", 0.0304, 0.3519, 0.9372], ["Sc", 0.6884, 0.0338, 0.865], ["O", 0.8226, 0.0109, 0.7205], ["O", 0.1581, 0.8328, 0.9631], ["Sc", 0.4991, 0.6774, 0.6922], ["Sc", 0.6764, 0.8861, 0.7584], ["O", 0.0634, 0.3842, 0.8544], ["N", 0.4966, 0.8387, 0.7825], ["Sc", 0.3304, 0.8537, 0.693], ["O", 0.4971, 0.353, 0.8432], ["Sc", 0.4768, 0.2029, 0.8783], ["O", 0.688, 0.7215, 0.783], ["O", 0.6471, 0.6491, 0.8432], ["Sc", 0.3571, 0.1963, 0.8116], ["Sc", 0.6589, 0.5029, 0.9337], ["O", 0.8609, 0.0426, 0.7804], ["O", 0.9853, 0.8288, 0.7223], ["O", 0.4762, 0.3415, 0.7198], ["O", 0.2314, 0.121, 0.8908], ["Sc", 0.6639, 0.0236, 0.6946], ["O", 0.8531, 0.5601, 0.7812], ["O", 0.1607, 0.1991, 0.8204], ["Sc", 0.5205, 0.708, 0.815], ["O", 0.0041, 0.8642, 0.845], ["O", 0.4918, 0.339, 0.7806], ["O", 0.8368, 0.1779, 0.9607], ["N", 0.0416, 0.19, 0.9154], ["Sc", 0.8539, 0.8684, 0.6939], ["O", 0.8771, 0.0494, 0.8505], ["Sc", 0.9798, 0.2033, 0.7491], ["O", 0.2982, 0.1562, 0.9601], ["O", 0.0158, 0.0131, 0.6662], ["Sc", 0.1773, 0.412, 0.8139], ["O", 0.1527, 0.8246, 0.9086], ["O", 0.325, 0.0084, 0.7219], ["O", 0.5178, 0.525, 0.6649], ["Sc", 0.9986, 0.6452, 0.9338], ["O", 0.1651, 0.8303, 0.6645], ["Sc", 0.0659, 0.1932, 0.8701], ["O", 0.006, 0.8587, 0.7837], ["Sc", 0.849, 0.992, 0.9316], ["O", 0.6926, 0.0064, 0.9094], ["Sc", 0.8219, 0.7132, 0.8747], ["Sc", 0.3695, 0.8869, 0.8124], ["Sc", 0.0039, 0.523, 0.7566], ["O", 0.3532, 0.5302, 0.7848], ["O", 0.0013, 0.5018, 0.9643], ["O", 0.3532, 0.5587, 0.8445], ["Sc", 0.4865, 0.6765, 0.9321], ["O", 0.3705, 0.0562, 0.8426], ["O", 0.8342, 0.6488, 0.9623], ["Sc", 0.1892, 0.9206, 0.8676], ["O", 0.818, 0.1804, 0.666], ["N", 0.3333, 0.6747, 0.6676], ["Sc", 0.2913, 0.3045, 0.9285], ["O", 0.9866, 0.3671, 0.7225], ["O", 0.3423, 0.6912, 0.9628], ["O", 0.4934, 0.5058, 0.9608], ["O", 0.9977, 0.5056, 0.6662], ["O", 0.5052, 0.0011, 0.9636], ["Sc", 0.3404, 0.8644, 0.9333], ["Sc", 0.2391, 0.6021, 0.8769], ["O", 0.6769, 0.8508, 0.666], ["Sc", 0.3335, 0.6886, 0.7561], ["O", 0.3462, 0.5432, 0.7232], ["O", 0.5302, 0.8816, 0.8418], ["O", 0.4488, 0.0537, 0.9096], ["Sc", 0.0176, 0.7054, 0.8153], ["O", 0.5095, 0.846, 0.719], ["Sc", 0.6756, 0.5064, 0.815], ["O", 0.6652, 0.8315, 0.961], ["Sc", 0.9632, 0.9931, 0.8119], ["O", 0.9912, 0.9922, 0.9645], ["Sc", 0.0068, 0.6836, 0.6935], ["N", 0.1639, 0.687, 0.7223], ["O", 0.6784, 0.3591, 0.6653], ["Sc", 0.1743, 0.879, 0.7539], ["N", 0.1739, 0.3332, 0.6687], ["Sc", 0.6438, 0.491, 0.6946], ["O", 0.3472, 0.0399, 0.782], ["O", 0.6994, 0.2376, 0.8801], ["Sc", 0.2046, 0.1857, 0.6906], ["Sc", 0.3714, 0.4025, 0.7507], ["O", 0.6631, 0.3281, 0.9596], ["O", 0.6823, 0.6872, 0.7185], ["Sc", 0.8221, 0.3403, 0.6952], ["Sc", 0.4845, 0.1767, 0.7425], ["O", 0.4915, 0.359, 0.9065], ["O", 0.3389, 0.1686, 0.6638], ["N", 0.8459, 0.5565, 0.8433], ["O", 0.1983, 0.7518, 0.8473], ["Sc", 0.8839, 0.4355, 0.8725], ["O", 0.052, 0.5131, 0.9058], ["N", 0.1774, 0.7144, 0.7835], ["O", 0.1756, 0.2279, 0.7391], ["O", 0.5028, 0.9984, 0.6649], ["Sc", 0.481, 0.5046, 0.8725], ["Sc", 0.1193, 0.9844, 0.9305], ["O", 0.6611, 0.1806, 0.7219], ["O", 0.8322, 0.5194, 0.7187], ["O", 0.6287, 0.6469, 0.9044], ["O", 0.8279, 0.5547, 0.9046], ["Sc", 0.1711, 0.496, 0.6932], ["Sc", 0.828, 0.6997, 0.7547], ["O", 0.1836, 0.354, 0.964], ["O", 0.3895, 0.7544, 0.9044], ["O", 0.3215, 0.4814, 0.9045]]}, "structure_after_r2scan": {"lattice_angstrom": [[9.228, 5.328, 0.0], [-9.228, 5.328, 0.0], [0.0, 0.0, 43.682]], "sites_fractional": [["Si", 0.0004, 0.501, 0.6274], ["Si", 0.1671, 0.8336, 0.6268], ["Si", 0.0047, 0.0044, 0.6276], ["Si", 0.1686, 0.3329, 0.6293], ["Si", 0.3331, 0.6669, 0.6285], ["Si", 0.335, 0.1674, 0.6272], ["Si", 0.5004, 0.5027, 0.627], ["Si", 0.6681, 0.8368, 0.6271], ["Si", 0.5, 0.0003, 0.6271], ["Si", 0.6668, 0.3368, 0.6273], ["Si", 0.8339, 0.6701, 0.6272], ["Si", 0.8324, 0.1703, 0.6281], ["C", 0.1664, 0.6667, 0.613], ["C", 0.334, 0.9999, 0.613], ["C", 0.1684, 0.168, 0.6128], ["C", 0.3336, 0.5008, 0.6134], ["C", 0.5011, 0.8343, 0.6131], ["C", 0.5012, 0.336, 0.6132], ["C", 0.6681, 0.67, 0.6131], ["C", 0.8356, 0.0038, 0.6141], ["C", 0.666, 0.1691, 0.6134], ["C", 0.8346, 0.5031, 0.6134], ["C", 0.0007, 0.8356, 0.6133], ["C", 0.0006, 0.3344, 0.614], ["Si", 0.1666, 0.6662, 0.5699], ["Si", 0.3333, 0.9997, 0.5698], ["Si", 0.1668, 0.167, 0.5699], ["Si", 0.333, 0.4998, 0.5702], ["Si", 0.4999, 0.833, 0.5699], ["Si", 0.5, 0.3337, 0.5699], ["Si", 0.6668, 0.6673, 0.5698], ["Si", 0.8339, 0.0009, 0.5702], ["Si", 0.6664, 0.1671, 0.5699], ["Si", 0.8337, 0.5006, 0.5699], ["Si", 0.0001, 0.8337, 0.5699], ["Si", 0.0003, 0.3334, 0.5703], ["C", 0.1667, 0.5, 0.5554], ["C", 0.3333, 0.8333, 0.5554], ["C", 0.1667, 1.0, 0.5554], ["C", 0.3333, 0.3333, 0.5554], ["C", 0.5, 0.6667, 0.5554], ["C", 0.5, 0.1667, 0.5554], ["C", 0.6667, 0.5, 0.5554], ["C", 0.8333, 0.8333, 0.5554], ["C", 0.6667, 1.0, 0.5554], ["C", 0.8333, 0.3333, 0.5554], ["C", 0.0, 0.6667, 0.5554], ["C", 0.0, 0.1667, 0.5554], ["Si", 0.1667, 0.5, 0.5121], ["Si", 0.3333, 0.8333, 0.5121], ["Si", 0.1667, 1.0, 0.5121], ["Si", 0.3333, 0.3333, 0.5121], ["Si", 0.5, 0.6667, 0.5121], ["Si", 0.5, 0.1667, 0.5121], ["Si", 0.6667, 0.5, 0.5121], ["Si", 0.8333, 0.8333, 0.5121], ["Si", 0.6667, 1.0, 0.5121], ["Si", 0.8333, 0.3333, 0.5121], ["Si", 0.0, 0.6667, 0.5121], ["Si", 0.0, 0.1667, 0.5121], ["C", 0.1667, 0.6667, 0.4976], ["C", 0.3333, 0.0, 0.4976], ["C", 0.1667, 0.1667, 0.4976], ["C", 0.3333, 0.5, 0.4976], ["C", 0.5, 0.8333, 0.4976], ["C", 0.5, 0.3333, 0.4976], ["C", 0.6667, 0.6667, 0.4976], ["C", 0.8333, 0.0, 0.4976], ["C", 0.6667, 0.1667, 0.4976], ["C", 0.8333, 0.5, 0.4976], ["C", 0.0, 0.8333, 0.4976], ["C", 0.0, 0.3333, 0.4976], ["Si", 0.1667, 0.6667, 0.4544], ["Si", 0.3333, 0.0, 0.4544], ["Si", 0.1667, 0.1667, 0.4544], ["Si", 0.3333, 0.5, 0.4544], ["Si", 0.5, 0.8333, 0.4544], ["Si", 0.5, 0.3333, 0.4544], ["Si", 0.6667, 0.6667, 0.4544], ["Si", 0.8333, 0.0, 0.4544], ["Si", 0.6667, 0.1667, 0.4544], ["Si", 0.8333, 0.5, 0.4544], ["Si", 0.0, 0.8333, 0.4544], ["Si", 0.0, 0.3333, 0.4544], ["C", 1.0, 0.5, 0.4401], ["C", 0.1667, 0.8333, 0.4401], ["C", 0.0, 0.0, 0.4401], ["C", 0.1667, 0.3333, 0.4401], ["C", 0.3333, 0.6667, 0.4401], ["C", 0.3333, 0.1667, 0.4401], ["C", 0.5, 0.5, 0.4401], ["C", 0.6667, 0.8333, 0.4401], ["C", 0.5, 1.0, 0.4401], ["C", 0.6667, 0.3333, 0.4401], ["C", 0.8333, 0.6667, 0.4401], ["C", 0.8333, 0.1667, 0.4401], ["Si", 1.0, 0.5, 0.3968], ["Si", 0.1667, 0.8333, 0.3968], ["Si", 0.0, 0.0, 0.3968], ["Si", 0.1667, 0.3333, 0.3968], ["Si", 0.3333, 0.6667, 0.3968], ["Si", 0.3333, 0.1667, 0.3968], ["Si", 0.5, 0.5, 0.3968], ["Si", 0.6667, 0.8333, 0.3968], ["Si", 0.5, 1.0, 0.3968], ["Si", 0.6667, 0.3333, 0.3968], ["Si", 0.8333, 0.6667, 0.3968], ["Si", 0.8333, 0.1667, 0.3968], ["C", 0.1667, 0.6667, 0.3824], ["C", 0.3333, 0.0, 0.3824], ["C", 0.1667, 0.1667, 0.3824], ["C", 0.3333, 0.5, 0.3824], ["C", 0.5, 0.8333, 0.3824], ["C", 0.5, 0.3333, 0.3824], ["C", 0.6667, 0.6667, 0.3824], ["C", 0.8333, 0.0, 0.3824], ["C", 0.6667, 0.1667, 0.3824], ["C", 0.8333, 0.5, 0.3824], ["C", 0.0, 0.8333, 0.3824], ["C", 0.0, 0.3333, 0.3824], ["H", 0.1667, 0.6667, 0.3579], ["H", 0.3333, 0.0, 0.3579], ["H", 0.1667, 0.1667, 0.3579], ["H", 0.3333, 0.5, 0.3579], ["H", 0.5, 0.8333, 0.3579], ["H", 0.5, 0.3333, 0.3579], ["H", 0.6667, 0.6667, 0.3579], ["H", 0.8333, 0.0, 0.3579], ["H", 0.6667, 0.1667, 0.3579], ["H", 0.8333, 0.5, 0.3579], ["H", 0.0, 0.8333, 0.3579], ["H", 0.0, 0.3333, 0.3579], ["Si", 0.9987, 0.4972, 0.0015], ["Si", 0.1634, 0.8301, 0.0009], ["Si", 0.9972, 0.9961, 0.0012], ["Si", 0.1696, 0.334, 0.0012], ["Si", 0.3331, 0.6678, 0.0001], ["Si", 0.3256, 0.1608, 0.9977], ["Si", 0.4971, 0.4977, 0.9992], ["Si", 0.6647, 0.8293, 0.9987], ["Si", 0.4999, 0.9967, 0.001], ["Si", 0.6647, 0.3286, 0.9979], ["Si", 0.8325, 0.6611, 0.9995], ["Si", 0.8328, 0.1651, 0.9991], ["C", 0.1656, 0.6649, 0.0147], ["C", 0.3319, 0.9983, 0.0136], ["C", 0.1647, 0.1645, 0.0145], ["C", 0.3346, 0.5013, 0.0146], ["C", 0.5005, 0.8314, 0.0147], ["C", 0.4965, 0.329, 0.0121], ["C", 0.6658, 0.6634, 0.0133], ["C", 0.8303, 0.9977, 0.0137], ["C", 0.6667, 0.1654, 0.0137], ["C", 0.8301, 0.4946, 0.0143], ["C", 0.9972, 0.8293, 0.0147], ["C", 0.9997, 0.3303, 0.0143], ["Si", 0.1667, 0.6665, 0.0578], ["Si", 0.3329, 0.0, 0.0573], ["Si", 0.1667, 0.1663, 0.0576], ["Si", 0.3341, 0.5007, 0.0577], ["Si", 0.5003, 0.8328, 0.0576], ["Si", 0.4992, 0.3323, 0.0566], ["Si", 0.6664, 0.666, 0.0571], ["Si", 0.8322, 0.9996, 0.0573], ["Si", 0.6671, 0.1669, 0.0573], ["Si", 0.8321, 0.4987, 0.0575], ["Si", 0.9992, 0.8321, 0.0578], ["Si", 0.9996, 0.3323, 0.0577], ["C", 0.1667, 0.5, 0.0719], ["C", 0.3333, 0.8333, 0.0719], ["C", 0.1667, 1.0, 0.0719], ["C", 0.3333, 0.3333, 0.0719], ["C", 0.5, 0.6667, 0.0719], ["C", 0.5, 0.1667, 0.0719], ["C", 0.6667, 0.5, 0.0719], ["C", 0.8333, 0.8333, 0.0719], ["C", 0.6667, 1.0, 0.0719], ["C", 0.8333, 0.3333, 0.0719], ["C", 0.0, 0.6667, 0.0719], ["C", 0.0, 0.1667, 0.0719], ["Si", 0.1667, 0.5, 0.1153], ["Si", 0.3333, 0.8333, 0.1153], ["Si", 0.1667, 1.0, 0.1153], ["Si", 0.3333, 0.3333, 0.1153], ["Si", 0.5, 0.6667, 0.1153], ["Si", 0.5, 0.1667, 0.1153], ["Si", 0.6667, 0.5, 0.1153], ["Si", 0.8333, 0.8333, 0.1153], ["Si", 0.6667, 1.0, 0.1153], ["Si", 0.8333, 0.3333, 0.1153], ["Si", 0.0, 0.6667, 0.1153], ["Si", 0.0, 0.1667, 0.1153], ["C", 0.1667, 0.6667, 0.1297], ["C", 0.3333, 0.0, 0.1297], ["C", 0.1667, 0.1667, 0.1297], ["C", 0.3333, 0.5, 0.1297], ["C", 0.5, 0.8333, 0.1297], ["C", 0.5, 0.3333, 0.1297], ["C", 0.6667, 0.6667, 0.1297], ["C", 0.8333, 0.0, 0.1297], ["C", 0.6667, 0.1667, 0.1297], ["C", 0.8333, 0.5, 0.1297], ["C", 0.0, 0.8333, 0.1297], ["C", 0.0, 0.3333, 0.1297], ["Si", 0.1667, 0.6667, 0.1729], ["Si", 0.3333, 0.0, 0.1729], ["Si", 0.1667, 0.1667, 0.1729], ["Si", 0.3333, 0.5, 0.1729], ["Si", 0.5, 0.8333, 0.1729], ["Si", 0.5, 0.3333, 0.1729], ["Si", 0.6667, 0.6667, 0.1729], ["Si", 0.8333, 0.0, 0.1729], ["Si", 0.6667, 0.1667, 0.1729], ["Si", 0.8333, 0.5, 0.1729], ["Si", 0.0, 0.8333, 0.1729], ["Si", 0.0, 0.3333, 0.1729], ["C", 1.0, 0.5, 0.1872], ["C", 0.1667, 0.8333, 0.1872], ["C", 0.0, 0.0, 0.1872], ["C", 0.1667, 0.3333, 0.1872], ["C", 0.3333, 0.6667, 0.1872], ["C", 0.3333, 0.1667, 0.1872], ["C", 0.5, 0.5, 0.1872], ["C", 0.6667, 0.8333, 0.1872], ["C", 0.5, 1.0, 0.1872], ["C", 0.6667, 0.3333, 0.1872], ["C", 0.8333, 0.6667, 0.1872], ["C", 0.8333, 0.1667, 0.1872], ["Si", 1.0, 0.5, 0.2306], ["Si", 0.1667, 0.8333, 0.2306], ["Si", 0.0, 0.0, 0.2306], ["Si", 0.1667, 0.3333, 0.2306], ["Si", 0.3333, 0.6667, 0.2306], ["Si", 0.3333, 0.1667, 0.2306], ["Si", 0.5, 0.5, 0.2306], ["Si", 0.6667, 0.8333, 0.2306], ["Si", 0.5, 1.0, 0.2306], ["Si", 0.6667, 0.3333, 0.2306], ["Si", 0.8333, 0.6667, 0.2306], ["Si", 0.8333, 0.1667, 0.2306], ["C", 0.1667, 0.6667, 0.245], ["C", 0.3333, 0.0, 0.245], ["C", 0.1667, 0.1667, 0.245], ["C", 0.3333, 0.5, 0.245], ["C", 0.5, 0.8333, 0.245], ["C", 0.5, 0.3333, 0.245], ["C", 0.6667, 0.6667, 0.245], ["C", 0.8333, 0.0, 0.245], ["C", 0.6667, 0.1667, 0.245], ["C", 0.8333, 0.5, 0.245], ["C", 0.0, 0.8333, 0.245], ["C", 0.0, 0.3333, 0.245], ["H", 0.1667, 0.6667, 0.2695], ["H", 0.3333, 0.0, 0.2695], ["H", 0.1667, 0.1667, 0.2695], ["H", 0.3333, 0.5, 0.2695], ["H", 0.5, 0.8333, 0.2695], ["H", 0.5, 0.3333, 0.2695], ["H", 0.6667, 0.6667, 0.2695], ["H", 0.8333, 0.0, 0.2695], ["H", 0.6667, 0.1667, 0.2695], ["H", 0.8333, 0.5, 0.2695], ["H", 0.0, 0.8333, 0.2695], ["H", 0.0, 0.3333, 0.2695], ["O", 0.03, 0.3566, 0.7807], ["Sc", 0.6385, 0.1333, 0.9316], ["O", 0.9249, 0.8656, 0.908], ["O", 0.8344, 0.6767, 0.6657], ["Sc", 0.0283, 0.3402, 0.9373], ["Sc", 0.6858, 0.018, 0.865], ["O", 0.8204, 0.0021, 0.7202], ["O", 0.1573, 0.8259, 0.9629], ["Sc", 0.4964, 0.6686, 0.692], ["Sc", 0.6742, 0.8688, 0.7577], ["O", 0.0604, 0.3667, 0.8547], ["N", 0.495, 0.8226, 0.7821], ["Sc", 0.329, 0.8467, 0.6928], ["O", 0.4949, 0.3385, 0.843], ["Sc", 0.4767, 0.1908, 0.8782], ["O", 0.685, 0.7041, 0.783], ["O", 0.6475, 0.6341, 0.8431], ["Sc", 0.3546, 0.1799, 0.8115], ["Sc", 0.6586, 0.4941, 0.9339], ["O", 0.8588, 0.025, 0.7801], ["O", 0.9826, 0.8191, 0.7223], ["O", 0.4795, 0.3352, 0.7202], ["O", 0.23, 0.1082, 0.8902], ["Sc", 0.6614, 0.0146, 0.6944], ["O", 0.8502, 0.544, 0.7811], ["O", 0.1581, 0.1824, 0.8198], ["Sc", 0.5185, 0.6906, 0.8148], ["O", 0.0048, 0.849, 0.8451], ["O", 0.4876, 0.3215, 0.7804], ["O", 0.8358, 0.1702, 0.9604], ["N", 0.0414, 0.1783, 0.9154], ["Sc", 0.8512, 0.8588, 0.6937], ["O", 0.8735, 0.0308, 0.8507], ["Sc", 0.9751, 0.1897, 0.7489], ["O", 0.2987, 0.1493, 0.96], ["O", 0.0111, 0.0056, 0.6659], ["Sc", 0.1725, 0.3933, 0.814], ["O", 0.1515, 0.8125, 0.9085], ["O", 0.3215, 0.9985, 0.7219], ["O", 0.5161, 0.5181, 0.6648], ["Sc", 0.9972, 0.635, 0.9338], ["O", 0.1632, 0.8245, 0.6645], ["Sc", 0.0643, 0.1747, 0.8703], ["O", 0.0034, 0.8419, 0.7838], ["Sc", 0.8456, 0.9781, 0.9318], ["O", 0.6907, 0.9949, 0.9095], ["Sc", 0.8216, 0.7, 0.8746], ["Sc", 0.3682, 0.8711, 0.8122], ["Sc", 0.9999, 0.508, 0.7569], ["O", 0.3484, 0.5137, 0.7846], ["O", 0.0008, 0.4936, 0.9641], ["O", 0.3509, 0.5413, 0.8444], ["Sc", 0.4847, 0.6659, 0.9322], ["O", 0.3724, 0.0418, 0.8426], ["O", 0.8336, 0.643, 0.962], ["Sc", 0.1909, 0.906, 0.8675], ["O", 0.8151, 0.1728, 0.6659], ["N", 0.3314, 0.6676, 0.6676], ["Sc", 0.2908, 0.295, 0.9289], ["O", 0.9837, 0.3563, 0.7224], ["O", 0.3409, 0.6828, 0.9627], ["O", 0.4927, 0.498, 0.9608], ["O", 0.9955, 0.4987, 0.6661], ["O", 0.5036, 0.994, 0.9635], ["Sc", 0.3392, 0.8535, 0.9336], ["Sc", 0.238, 0.5875, 0.8769], ["O", 0.6742, 0.843, 0.6659], ["Sc", 0.3311, 0.674, 0.7559], ["O", 0.3429, 0.5308, 0.7227], ["O", 0.5301, 0.8647, 0.8411], ["O", 0.4463, 0.0414, 0.9095], ["Sc", 0.0171, 0.6909, 0.8153], ["O", 0.5064, 0.8364, 0.7188], ["Sc", 0.6734, 0.4908, 0.8148], ["O", 0.663, 0.8238, 0.9609], ["Sc", 0.9602, 0.9771, 0.812], ["O", 0.9908, 0.9853, 0.9642], ["Sc", 0.0045, 0.6755, 0.6932], ["N", 0.1614, 0.6775, 0.7223], ["O", 0.6766, 0.3526, 0.6652], ["Sc", 0.1724, 0.8651, 0.7536], ["N", 0.1686, 0.3262, 0.6682], ["Sc", 0.6423, 0.4833, 0.6943], ["O", 0.3463, 0.0232, 0.7821], ["O", 0.6971, 0.2232, 0.88], ["Sc", 0.195, 0.1759, 0.6897], ["Sc", 0.3673, 0.389, 0.7502], ["O", 0.6624, 0.3215, 0.9596], ["O", 0.6803, 0.6811, 0.7189], ["Sc", 0.8193, 0.3313, 0.6949], ["Sc", 0.4822, 0.1656, 0.7425], ["O", 0.4909, 0.3478, 0.9065], ["O", 0.3351, 0.1647, 0.664], ["N", 0.8449, 0.5401, 0.843], ["O", 0.1979, 0.7359, 0.847], ["Sc", 0.8826, 0.42, 0.8727], ["O", 0.051, 0.501, 0.9058], ["N", 0.1753, 0.6978, 0.7834], ["O", 0.1711, 0.2163, 0.738], ["O", 0.5004, 0.9921, 0.6648], ["Sc", 0.481, 0.4916, 0.8726], ["Sc", 0.1186, 0.9751, 0.9302], ["O", 0.659, 0.1714, 0.7218], ["O", 0.8298, 0.5113, 0.7185], ["O", 0.6284, 0.6368, 0.9044], ["O", 0.8267, 0.5424, 0.9044], ["Sc", 0.1678, 0.4873, 0.693], ["Sc", 0.8263, 0.6851, 0.7546], ["O", 0.1838, 0.3476, 0.9638], ["O", 0.3874, 0.7429, 0.9043], ["O", 0.3229, 0.4719, 0.9046]]}, "definitions": "The barrier for holes is the channel's valence edge less the insulator's, and that for electrons is the insulator's conduction edge less the channel's. By our own rule, the glass's valence edge passes over one filled level for every 20 anions, which in oxides usually puts it 0.2 to 0.7 eV under the highest, and with nitrogen can put it further. Its conduction edge passes over up to as many empty levels that are spread over fewer than ten atoms.", "run_times": ["r²SCAN and HSE06 on the channel's crystal (8 atoms): 8 s on 16 vCPUs (Intel Xeon).", "melt, quench and vibrations of the glass with PET-MAD, 6 runs (107 atoms): 2,250 to 2,379 s each on 4 vCPUs (AMD EPYC).", "r²SCAN relaxation of the glass in the DFT code, 6 runs (107 atoms): 133 to 619 s each on 16 vCPUs (AMD EPYC, Intel Xeon).", "levels of the glass in the DFT code, once with HSE06 and twice with dielectric-dependent PBE0, 6 runs (107 atoms): 190 to 621 s each on 16 vCPUs (AMD EPYC, Intel Xeon).", "melt and quench of the insulator on the channel with PET-MAD, 10 runs (279 atoms): 700 to 2,378 s each on 16 vCPUs (AMD EPYC, Intel Xeon).", "r²SCAN relaxation of the stack in the DFT code, 10 runs (375 atoms): 166 to 859 s each on 16 vCPUs (AMD EPYC, Intel Xeon)."]}